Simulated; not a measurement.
{"formula": "Cr2Pd6Pt", "space_group": "Fmmm", "property": "plasma frequency and Fermi velocity", "method": {"name": "r²SCAN", "program": "The DFT code and BoltzTraP2 26.3.1", "known_error": "In our tests on 28 metals, its plasma frequencies missed the measured ones by 13% in the median and were mostly too high, most of all in the magnets Fe and FeSn, at 1.7 and 2.6 times the measured."}, "notes": ["BoltzTraP2 interpolated the bands from 612 irreducible k-points. The sums over the Fermi surface are at 300 K, without spin–orbit coupling. The plasma frequency is Drude's, unscreened. All electrons are taken to have one mean free path λ, which isn't calculated. Correlations that make electrons heavier are left out.", "These are the figures of the magnetic order that is given, and can change much with that order.", "The remaining notes are on the crystal's structure and ground state.", "r²SCAN puts the magnetic metals Cr, Fe and Co too low in energy beside many of their compounds, so one that has been made can seem unstable, most of all where that element is among its competing phases.", "r²SCAN can give a metal moments that are too large, or that the real one lacks, and can choose the wrong order."], "values": {"plasma_frequency_eV": 3.98, "rms_fermi_velocity_1e5_m_per_s": 2.9, "resistivity_times_mean_free_path_1e-16_ohm_m2": 10.2, "lowest_plasma_frequency_eV": 3.97, "highest_plasma_frequency_eV": 4.01, "resistivity_times_mean_free_path_along_best_axis_1e-16_ohm_m2": 10.1, "resistivity_times_mean_free_path_along_worst_axis_1e-16_ohm_m2": 10.5}, "structure": {"cell": {"a": 3.937, "b": 11.397, "c": 11.818}, "sites": [["Cr", "8i", 0, 0, 0.3366], ["Pd", "8h", 0, 0.3346, 0], ["Pd", "16m", 0, 0.1612, 0.1692], ["Pt", "4a", 0, 0, 0]], "relaxed_in": "r²SCAN", "starting_structure": "a calculated one from the Alexandria database"}, "ground_state": {"method": "r²SCAN", "program": "dft", "energy_above_hull_meV_per_atom": 18, "magnetic_order": "antiferromagnetic"}, "notes_on_the_results": {"notes": ["The plasma frequency is 4.01 eV along c, 3.98 along a and 3.97 along b, with a root mean square of 3.98. On their own k-mesh, these sums have 1.06 states per eV and atom at the Fermi level.", "The resistivity times λ is 10.1 × 10⁻¹⁶ Ω m² along a, 10.2 along c and 10.5 along b, with a harmonic mean of 10.2."]}, "run_times": {"this_property": ["r²SCAN single point with band energies, 6 runs (9 atoms, 648 k-points, spin-polarised): from 27 s (bands at 121 k-points) to 51 s (bands at 320 k-points) on 16 vCPUs (AMD EPYC), summing to 4.5 min.", "BoltzTraP2, band interpolation and Boltzmann transport, 3 runs (9 atoms, 16 bands): from 11 s (121 irreducible k-points) to 13 s (259 irreducible k-points) on 4 vCPUs (AMD EPYC), summing to 36 s.", "Together these used 74 vCPU-minutes."]}}